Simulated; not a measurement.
{"material": "amorphous Ge₁₂Te₈₈", "nominal_atomic_percent": {"Ge": 12.0, "Te": 88.0}, "how_its_cells_were_made": "A learned potential (a NEP) cooled 6 melts of about 100 atoms (starting temperature 1200 K) at 0.7 K/ps, under 0.3 GPa, and another, PET-MAD, annealed them. VASP, in r²SCAN+rVV10 without spin, then relaxed each glass's atoms and volume at 0 K. The melts were cooled under a load, which was chosen to bring six trial glasses near their measured densities. So fast a quench leaves more disorder than a real glass has, and the composition may really crystallise or unmix.", "cells": 6, "density": {"method": "The volume that VASP's r²SCAN+rVV10 gave after the learned potential's quench.", "known_error": "It was about 4% under the measured density in 32 chalcogenide glasses and films.", "g_per_cm3": 5.62}, "thermal_conductivity": {"method": "Calculated by the harmonic theory of Allen and Feldman, in r²SCAN+rVV10 without spin, by our plane-wave PAW DFT code. That relaxed each cell's atoms again at its volume, to 0.003 eV/Å, and found its force constants by perturbation theory, at 300 eV and Γ. They were interpolated to 4×4×4 wavevectors, with the long-ranged forces of the Born charges. Those forces are left out in cells 1, 2, 3, 4 and 5, and the levels there are smeared by 0.05 eV. A mode's diffusivity sums its couplings to the others by the heat flux, and we gave that sum's delta function a Gaussian's standard deviation of 0.25 to 0.26 meV, which is four spacings of the lower half of the modes. The modes have Bose–Einstein statistics, and the structure is frozen at every temperature. Anharmonicity, the long free paths of sound waves, any electrons' heat and a film's interfaces are left out.", "known_error": "It usually reads low, and it failed its check on changes. For about 35 chalcogenide glasses and films at room temperature, it gave a median of about 0.75 of the measured value, and 0.6 to 1.15 for eight in ten. Most bulk selenides read about 0.7, as did Ge₂Sb₂Te₅, the best-measured film, while one laboratory's films and two Te-rich glasses mostly read high. It followed the changes among bulk Ge–Ga–Se glasses, but among like tellurides it did worse than assuming none. Other temperatures are unchecked, and many such glasses soften or crystallise below 600 K.", "numerical_tests": "In tests on about ten chalcogenide cells, another k-point moved the value at 300 K by up to 4%, and the recommended 500 eV by about 1% at most. Leaving out the Born charges' forces lowered it by 2 to 6%. VASP's force constants, with our own sum, gave 7% more in one cell. Twice the atoms moved GeSe₂'s by −1 ± 3%.", "cautions": ["Some of these results are doubtful; see the notes after them."], "at_300_k_w_per_m_k": 0.136, "its_standard_error_over_the_cells": 0.003, "by_cell_at_300_k_w_per_m_k": {"1": 0.136, "2": 0.125, "3": 0.145, "4": 0.133, "5": 0.134, "6": 0.142}, "thermal_diffusivity_at_300_k_mm2_per_s": 0.12, "by_temperature_w_per_m_k": {"100 K": 0.129, "150 K": 0.133, "200 K": 0.135, "250 K": 0.135, "300 K": 0.136, "400 K": 0.136, "500 K": 0.136, "600 K": 0.136}, "notes_on_the_results": {"cautions": ["In cells 3, 4 and 6, some interpolated modes away from Γ are imaginary, and are left out.", "In cell 6, halving or doubling the Gaussian changes the value at 300 K by 19%.", "In cells 3 and 6, halving or doubling the Gaussian changes the value at 100 K by 10 to 20%.", "Cell 3: Its response to a field was very uneven, or off by over 10% by the program's estimate, so it was run again without the field."]}}, "minimum_thermal_conductivity": {"method": "Cahill and Pohl's formula, for comparison, with the speeds of sound from Voigt's averages of VASP's r²SCAN+rVV10 elastic constants. For those a learned potential proposed how the ions follow a strain.", "known_error": "It reads high. For about 35 chalcogenides, the value at 300 K was a median 1.3 times the measured one, and 1.1 to 2.1 for eight in ten. Such cells' Young's moduli average about 14% under the measured ones, so the speeds are probably a little low.", "longitudinal_and_transverse_speeds_km_per_s": [2.15, 1.15], "at_300_k_w_per_m_k": 0.23, "at_high_temperature_w_per_m_k": 0.23}, "thermodynamics": {"method": "Our harmonic sums over the same r²SCAN+rVV10 modes of our DFT code, at constant volume.", "known_error": "They weren't checked against measurements. They leave out anharmonicity, expansion, the glass transition and the configurational entropy.", "heat_capacity_j_per_g_k": {"100 K": 0.172, "150 K": 0.189, "200 K": 0.196, "250 K": 0.199, "300 K": 0.201, "400 K": 0.203, "500 K": 0.204, "600 K": 0.205}, "vibrational_entropy_at_300_k_j_per_k_and_mole_of_atoms": 50.4, "zero_point_energy_mev_per_atom": 17.6}, "vibrations": {"method": "Our sums over the same harmonic r²SCAN+rVV10 modes and Allen–Feldman diffusivities of our DFT code, with the cells pooled. A participation ratio is 1 where all atoms share a mode's energy equally.", "known_error": "They weren't checked against measurements. In four cells of various glasses, VASP's wavenumbers agreed within about 5 cm⁻¹ (root mean square). So small a cell describes the lowest band poorly, and overstates a localised mode's participation ratio.", "columns": ["per cent of the modes", "their mean diffusivity in mm²/s", "per cent of the conductivity at 300 K", "their mean participation ratio at Γ", "per cent of the infrared intensity at Γ, by the Born charges of cell 6"], "by_wavenumber_per_cm": {"0 to 20": [4.1, 0.477, 16.7, 0.42, 1.1], "20 to 40": [13.9, 0.248, 29.4, 0.49, 5.5], "40 to 60": [17.0, 0.171, 24.6, 0.48, 11.1], "60 to 80": [16.9, 0.121, 17.3, 0.44, 15.5], "80 to 100": [10.2, 0.064, 5.5, 0.27, 15.4], "100 to 120": [5.5, 0.03, 1.4, 0.12, 14.6], "120 to 140": [8.3, 0.034, 2.3, 0.18, 11.1], "140 to 160": [8.2, 0.027, 1.8, 0.15, 8.7], "160 to 180": [6.3, 0.013, 0.7, 0.09, 6.3], "180 to 200": [2.1, 0.003, 0.0, 0.04, 3.2], "200 to 220": [4.4, 0.005, 0.2, 0.04, 3.6], "220 to 240": [2.9, 0.003, 0.1, 0.04, 3.8], "240 to 260": [0.3, 0.0, 0.0, 0.03, 0.0]}}, "run_times": ["r²SCAN+rVV10 relaxation, perturbation theory and Allen–Feldman sums in our DFT code, 5 runs (100 atoms): 3,025 to 3,955 s each on 16 vCPUs (AMD EPYC).", "r²SCAN+rVV10 relaxation, perturbation theory with a field and Allen–Feldman sums in our DFT code, 2 runs (100 atoms): 3,483 to 3,525 s each on 16 vCPUs (AMD EPYC)."]}